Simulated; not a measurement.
{"material": "amorphous SiO₂/largely crystalline HfO₂ with an oxide layer of 75% Ag and 25% Be", "family": "dipole layers between amorphous silica and largely crystalline hafnia", "design": {"dopant": "Be", "codopant": "Ag", "share": 75}, "added_cations_1e14_per_cm2": {"Ag": 5.44, "Be": 1.81}, "method": "Learned potentials made this structure. NEP89 quenched the two films, and PET-MAD relaxed them, and then, with every mass set to 25 u, melted the middle of the stack at 5000 K, held it at 3200 K for 4.5 ps, cooled it to 1400 K in 9 ps and then to 100 K, and relaxed it. r²SCAN at 500 eV (PAW, Γ point, dipole correction) then relaxed it for up to 12 steps, towards 0.12 eV/Å. Atoms tagged 0 stayed where the potentials put them, and those tagged 2 moved as one body. The undoped stacks' and crystalline oxides' values were calculated beforehand in the DFT code, with the same PAW files. A threshold shift is the vacuum step of a blank, which is the same stack with a layer of HfO₂, less this stack's.", "check_against_measurements": "This method missed its check: for six elements, differences between mean shifts were 0.32 V off, where 0.25 was allowed and predicting no change gives 0.44. That supports a large change's direction, and not its size. The other quantities are unchecked. No measured shift was compared for Ag. No measured shift was compared for Be.", "limits": "There is no silicon channel, gate metal or fixed charge, and the layer was put at the interface by hand. The potentials have no explicit long-range electrostatics. PET-MAD's energies favour large dipoles more than r²SCAN's do, so it probably exaggerates differences between layers. The slab's free faces can set its gap. The melt's height is fixed by an assumed volume for each oxide, which the added thickness mostly repeats.", "note": "This is one small glass. Its step scatters from glass to glass by 0.6 to 1.2 V, depending on the layer, so only the mean of many is a prediction. A state's shares are as the DFT code divides it among the atoms, and another division would give other shares.", "zero_of_the_shifts": "The blank only adds HfO₂ to HfO₂, which should shift nothing, yet its vacuum step lies 0.26 ± 0.05 V from that of the stack with no layer, for an unknown cause. So the zero of these shifts is unsure by about that much, and those from the blank were mostly more negative than the measured ones.", "threshold_shift_of_all_cells_V": {"mean": -0.872, "standard_error": 0.078, "cells": 122, "mean_from_the_stack_with_no_layer": -0.612}, "r2SCAN": {"vacuum_step_hafnia_less_silica_eV": 0.051, "slab_gap_eV": 2.04, "highest_filled_state_shares": {"O": 0.39, "Si": 0.01, "Hf": 0.02, "Be": 0.0, "Ag": 0.57}, "lowest_empty_state_shares": {"O": 0.52, "Si": 0.11, "Hf": 0.01, "Be": 0.0, "Ag": 0.37}, "threshold_shift_V": -2.054, "largest_force_left_eV_per_angstrom": 0.486, "dopants": {"Ag": {"effective_coordination_number": 3.49, "oxygen_bond_angstrom": 2.307, "share_of_its_oxygens_on_Si": 0.65, "share_of_its_oxygens_on_Hf": 0.4}, "Be": {"effective_coordination_number": 2.92, "oxygen_bond_angstrom": 1.554, "share_of_its_oxygens_on_Si": 0.67, "share_of_its_oxygens_on_Hf": 0.33}}, "Si_O_Si_bridges": 44, "oxygens_on_one_Si": 8, "O_O_bonds": 0}, "structure_from_the_learned_potentials": {"cell_angstrom": [10.5, 10.5, 29.0], "elements": "O O Si O Si Si Si O O O O Si O O O O O O O Si O Si O Si O Si Si O O Si O Si O O O O O Si O O Si O Si Si O O Si O O O O Si Si O O O Si O Si O O O O O O O O Si O Si Si O Hf O O Hf O Hf O O Hf O Hf O O O O O Hf Hf O O Hf O O O O Hf O O Hf O O O O O O O Hf Hf O O O O Hf O Hf O Hf Hf O O Hf Hf Hf O O Hf O O Hf O Hf O O O O Hf O Hf O O O O O O Be Ag O Ag O Ag O Be Ag Ag Ag", "tags": "0111000110110110100101010110110110111100010001011111101100011000100111012211111112222121122112112121121111221221212222211222112122222111221121211111111111111", "positions_angstrom": [[1.367, 3.552, 9.259], [9.936, 7.721, 11.378], [6.902, 4.859, 9.81], [7.286, 6.564, 13.599], [2.68, 0.043, 7.464], [1.785, 3.06, 7.762], [7.221, 2.867, 6.147], [2.611, 8.085, 13.146], [8.936, 10.116, 11.13], [1.906, 1.447, 7.695], [8.425, 2.128, 15.297], [4.031, 8.47, 12.52], [5.672, 4.278, 8.851], [1.488, 1.733, 12.865], [5.005, 7.23, 12.681], [3.459, 10.0, 8.81], [3.146, 3.224, 14.329], [0.466, 3.497, 6.837], [2.461, 7.602, 8.789], [1.88, 6.943, 14.037], [6.526, 1.433, 5.746], [0.918, 0.313, 13.521], [8.234, 2.994, 7.5], [7.38, 9.752, 10.844], [9.153, 5.465, 6.77], [6.531, 6.907, 12.229], [8.823, 3.671, 11.614], [6.089, 9.77, 6.98], [6.355, 0.375, 11.436], [5.392, 0.747, 12.707], [8.081, 5.749, 9.088], [10.3, 9.259, 11.05], [2.976, 5.782, 14.232], [5.876, 3.805, 6.36], [2.461, 3.71, 11.692], [4.123, 1.745, 12.294], [6.356, 5.777, 11.037], [1.145, 3.989, 10.769], [10.291, 7.312, 8.083], [7.688, 7.738, 7.558], [4.943, 3.433, 7.671], [8.32, 2.749, 12.801], [8.811, 6.591, 7.89], [9.366, 3.856, 6.617], [3.839, 0.305, 6.316], [3.75, 8.694, 10.921], [5.399, 0.698, 6.712], [9.054, 5.257, 11.983], [0.842, 5.58, 10.748], [7.056, 8.289, 11.466], [0.856, 9.92, 12.09], [10.329, 6.237, 11.836], [7.402, 2.662, 14.155], [5.242, 8.067, 8.77], [7.705, 3.596, 10.441], [0.609, 6.276, 13.236], [3.756, 8.474, 9.341], [8.5, 3.417, 5.228], [6.584, 8.789, 8.147], [4.683, 9.835, 13.127], [2.13, 10.45, 14.498], [1.533, 9.385, 7.167], [3.312, 3.668, 7.46], [7.314, 9.8, 9.196], [6.257, 1.482, 13.849], [0.505, 9.265, 9.56], [5.182, 1.82, 7.903], [2.837, 2.627, 12.852], [10.315, 3.172, 11.205], [3.034, 4.589, 15.316], [1.046, 8.33, 8.346], [9.994, 0.345, 14.182], [8.328, 9.563, 22.238], [4.83, 0.498, 23.765], [2.983, 6.382, 18.039], [1.288, 0.01, 18.566], [1.366, 9.244, 20.124], [4.612, 5.056, 18.179], [8.337, 9.263, 20.047], [4.81, 9.264, 20.139], [10.038, 2.62, 19.623], [10.075, 5.431, 21.956], [1.323, 4.312, 22.242], [3.078, 0.175, 21.953], [3.076, 5.422, 21.947], [10.18, 9.198, 18.182], [10.078, 0.18, 21.945], [6.557, 4.237, 18.149], [1.324, 5.2, 18.325], [6.577, 6.898, 23.338], [1.325, 0.497, 23.766], [10.158, 1.188, 18.071], [4.867, 0.076, 18.557], [1.323, 2.939, 23.716], [3.004, 3.838, 18.243], [6.469, 9.227, 18.123], [4.822, 2.94, 23.72], [8.42, 5.192, 18.099], [3.075, 2.896, 21.76], [4.794, 4.013, 20.066], [6.6, 2.722, 19.602], [8.324, 5.751, 23.772], [8.122, 6.756, 19.368], [1.253, 4.033, 20.065], [1.33, 6.732, 19.854], [8.353, 10.21, 16.286], [10.076, 8.154, 21.759], [6.576, 8.152, 21.755], [6.582, 8.014, 19.688], [10.077, 6.901, 23.344], [4.827, 5.749, 23.761], [5.03, 6.755, 19.374], [10.078, 2.904, 21.758], [8.356, 4.055, 20.038], [3.078, 6.896, 23.335], [3.077, 8.148, 21.751], [10.078, 1.647, 23.34], [6.578, 0.179, 21.948], [6.578, 1.645, 23.343], [3.07, 2.564, 19.728], [8.309, 1.534, 19.78], [8.328, 0.497, 23.766], [1.327, 9.562, 22.237], [3.077, 1.645, 23.344], [10.073, 7.811, 19.572], [1.314, 1.468, 19.969], [8.326, 8.192, 23.711], [3.098, 7.762, 19.588], [4.826, 8.19, 23.709], [8.329, 2.939, 23.714], [4.826, 4.308, 22.241], [6.578, 5.427, 21.95], [8.327, 4.314, 22.243], [1.616, 4.507, 16.157], [6.778, 4.072, 14.476], [10.17, 6.403, 18.025], [1.329, 8.191, 23.71], [4.828, 9.562, 22.237], [3.134, 9.195, 18.176], [8.332, 0.044, 18.247], [1.329, 5.75, 23.767], [10.019, 3.898, 18.023], [6.572, 2.9, 21.763], [7.848, 5.875, 16.199], [4.358, 4.754, 16.205], [6.489, 1.263, 18.093], [8.947, 0.641, 15.241], [2.633, 1.501, 15.998], [3.098, 1.167, 18.11], [2.484, 0.578, 10.711], [4.837, 1.484, 19.983], [10.296, 3.285, 15.625], [1.23, 7.495, 15.368], [7.216, 5.496, 14.741], [9.921, 6.261, 15.484], [2.378, 9.136, 16.187], [7.979, 8.126, 15.996]]}, "structure_after_r2SCAN": {"cell_angstrom": [10.5, 10.5, 29.0], "elements": "O O Si O Si Si Si O O O O Si O O O O O O O Si O Si O Si O Si Si O O Si O Si O O O O O Si O O Si O Si Si O O Si O O O O Si Si O O O Si O Si O O O O O O O O Si O Si Si O Hf O O Hf O Hf O O Hf O Hf O O O O O Hf Hf O O Hf O O O O Hf O O Hf O O O O O O O Hf Hf O O O O Hf O Hf O Hf Hf O O Hf Hf Hf O O Hf O O Hf O Hf O O O O Hf O Hf O O O O O O Be Ag O Ag O Ag O Be Ag Ag Ag", "tags": "0111000110110110100101010110110110111100010001011111101100011000100111012211111112222121122112112121121111221221212222211222112122222111221121211111111111111", "positions_angstrom": [[1.367, 3.552, 9.259], [9.817, 7.554, 11.161], [6.934, 4.804, 9.795], [7.232, 6.559, 13.616], [2.68, 0.043, 7.464], [1.785, 3.06, 7.762], [7.221, 2.867, 6.147], [2.622, 7.959, 13.255], [8.918, 10.0, 11.149], [1.906, 1.447, 7.695], [8.287, 2.025, 15.236], [3.978, 8.348, 12.521], [5.672, 4.278, 8.851], [1.484, 1.464, 12.581], [4.938, 7.08, 12.594], [3.459, 10.0, 8.81], [3.038, 2.967, 14.198], [0.466, 3.497, 6.837], [2.461, 7.602, 8.789], [1.779, 6.828, 14.088], [6.526, 1.433, 5.746], [0.898, 0.167, 13.48], [8.234, 2.994, 7.5], [7.364, 9.673, 10.837], [9.153, 5.465, 6.77], [6.484, 6.827, 12.196], [8.812, 3.548, 11.592], [6.089, 9.77, 6.98], [6.318, 0.261, 11.407], [5.336, 0.597, 12.664], [8.081, 5.749, 9.088], [10.253, 9.104, 11.045], [2.745, 5.541, 14.111], [5.876, 3.805, 6.36], [2.47, 3.555, 11.631], [4.104, 1.56, 12.169], [6.39, 5.666, 11.052], [1.142, 3.91, 10.786], [10.291, 7.312, 8.083], [7.688, 7.738, 7.558], [4.943, 3.433, 7.671], [8.286, 2.54, 12.7], [8.811, 6.591, 7.89], [9.366, 3.856, 6.617], [3.839, 0.305, 6.316], [3.685, 8.638, 10.928], [5.399, 0.698, 6.712], [9.03, 5.121, 12.04], [0.848, 5.492, 10.856], [7.007, 8.199, 11.428], [0.766, 9.597, 12.186], [10.258, 6.163, 11.848], [7.315, 2.522, 14.035], [5.242, 8.067, 8.77], [7.749, 3.527, 10.363], [0.438, 6.448, 13.246], [3.756, 8.474, 9.341], [8.5, 3.417, 5.228], [6.584, 8.789, 8.147], [4.688, 9.677, 13.139], [2.11, 10.48, 14.491], [1.533, 9.385, 7.167], [3.312, 3.668, 7.46], [7.314, 9.8, 9.196], [6.187, 1.334, 13.801], [0.505, 9.265, 9.56], [5.182, 1.82, 7.903], [2.815, 2.399, 12.725], [10.31, 3.08, 11.177], [2.917, 4.32, 15.158], [1.046, 8.33, 8.346], [9.987, 0.37, 14.146], [8.21, 8.848, 22.038], [4.712, -0.216, 23.565], [2.873, 5.72, 17.936], [1.174, -0.663, 18.354], [1.231, 8.555, 19.901], [4.516, 4.428, 18.002], [8.224, 8.591, 19.869], [4.71, 8.587, 19.928], [9.932, 1.944, 19.408], [9.957, 4.716, 21.757], [1.205, 3.597, 22.042], [2.96, -0.54, 21.754], [2.958, 4.708, 21.747], [10.001, 8.551, 17.968], [9.96, -0.535, 21.746], [6.446, 3.6, 17.942], [1.215, 4.577, 18.214], [6.46, 6.184, 23.139], [1.208, -0.218, 23.567], [10.088, 0.553, 17.83], [4.749, -0.573, 18.356], [1.205, 2.224, 23.516], [2.906, 3.16, 17.983], [6.412, 8.6, 17.903], [4.705, 2.226, 23.52], [8.312, 4.55, 17.905], [2.957, 2.182, 21.56], [4.665, 3.328, 19.855], [6.477, 2.062, 19.387], [8.207, 5.036, 23.573], [8.008, 6.09, 19.199], [1.173, 3.324, 19.876], [1.212, 6.069, 19.716], [8.253, 9.939, 16.016], [9.958, 7.439, 21.56], [6.459, 7.437, 21.556], [6.486, 7.372, 19.48], [9.959, 6.186, 23.144], [4.709, 5.034, 23.562], [4.953, 6.098, 19.166], [9.96, 2.189, 21.559], [8.236, 3.35, 19.839], [2.96, 6.181, 23.135], [2.959, 7.434, 21.551], [9.96, 0.932, 23.14], [6.461, -0.535, 21.748], [6.46, 0.93, 23.144], [2.949, 1.888, 19.512], [8.202, 0.842, 19.523], [8.21, -0.217, 23.566], [1.209, 8.848, 22.038], [2.959, 0.931, 23.144], [9.947, 7.168, 19.401], [1.191, 0.769, 19.766], [8.208, 7.478, 23.512], [2.991, 7.118, 19.398], [4.708, 7.476, 23.509], [8.211, 2.224, 23.514], [4.708, 3.593, 22.041], [6.46, 4.712, 21.75], [8.209, 3.6, 22.044], [1.515, 4.162, 16.012], [6.692, 3.969, 14.155], [10.072, 5.754, 17.904], [1.211, 7.476, 23.51], [4.71, 8.847, 22.038], [3.026, 8.524, 17.968], [8.209, -0.598, 18.023], [1.211, 5.035, 23.568], [9.93, 3.263, 17.843], [6.454, 2.186, 21.563], [7.892, 5.37, 16.083], [4.263, 4.444, 16.009], [6.338, 0.645, 17.879], [8.886, 0.559, 15.184], [1.883, 1.569, 16.124], [2.964, 0.49, 17.921], [2.142, 0.569, 10.535], [4.718, 0.807, 19.791], [10.14, 3.236, 15.334], [1.27, 7.358, 15.483], [7.222, 5.287, 14.669], [9.728, 6.619, 15.709], [2.738, 9.042, 15.901], [7.661, 8.254, 14.879]]}, "run_times": ["melt and quench of 2 cells with the learned potential PET-MAD, 64 runs (157 atoms): 2,013 to 5,368 s each on 4 vCPUs (AMD EPYC, Intel Xeon).", "r²SCAN relaxation, 124 runs (157 atoms): 107 to 749 s each on 16 vCPUs (AMD EPYC, Intel Xeon).", "HSE06 single point, 4 runs (157 atoms): 592 to 692 s each on 16 vCPUs (AMD EPYC)."]}